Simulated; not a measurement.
{"formula": "K2Zn2Mo3O12", "space_group": "P2_1/c", "property": "electric field gradients and quadrupole couplings", "method": {"name": "r²SCAN", "program": "dft", "known_error": "In our tests on 74 crystals, 83 quadrupole couplings of various elements lay typically 10% from the measured ones, and within 25% four times in five, though small ones can be far off."}, "notes": ["The gradients are for atoms at rest. Vzz is the tensor's principal value of largest size. A coupling is the size of eQVzz/h, for the isotope's tabulated quadrupole moment Q (Stone, IAEA, INDC(NDS)-0833, 2021). A site's number counts its element's sites in the structure's order.", "The remaining notes are on the crystal's structure and ground state.", "In a wide-gap oxide of Ti, V, Nb, Ta, Mo or W, the gap in r²SCAN is typically 0 to 15% below the measured edge of absorption, by our tests."], "caution": "Some of these results are doubtful; see the notes after them.", "structure": {"cell": {"a": 6.985, "b": 9.062, "c": 20.334, "beta": 108.45}, "sites": [["K", "4e", 0.1054, 0.1197, 0.2892], ["K", "4e", 0.2982, 0.524, 0.0982], ["Zn", "4e", 0.2288, 0.1377, 0.1364], ["Zn", "4e", 0.4368, 0.5968, 0.5624], ["Mo", "4e", 0.0848, 0.1639, 0.9653], ["Mo", "4e", 0.3006, 0.7203, 0.3985], ["Mo", "4e", 0.4445, 0.6819, 0.7255], ["O", "4e", 0.0371, 0.1939, 0.4062], ["O", "4e", 0.055, 0.6528, 0.355], ["O", "4e", 0.1367, 0.2438, 0.5459], ["O", "4e", 0.1413, 0.5489, 0.5601], ["O", "4e", 0.2819, 0.6798, 0.2324], ["O", "4e", 0.3012, 0.0661, 0.9596], ["O", "4e", 0.3199, 0.5085, 0.7155], ["O", "4e", 0.3275, 0.6093, 0.8637], ["O", "4e", 0.3335, 0.1871, 0.7006], ["O", "4e", 0.3389, 0.751, 0.4886], ["O", "4e", 0.4868, 0.2213, 0.8508], ["O", "4e", 0.4962, 0.6021, 0.3872]], "relaxed_in": "r²SCAN", "starting_structure": "a calculated one from the Materials Project"}, "values": {"sites": {"K1": {"Vzz_1e21_V_per_m2": 3.35, "asymmetry": 0.42, "isotope": "39K", "quadrupole_coupling_size_MHz": 4.88, "highest_NQR_line_MHz": 2.51}, "K2": {"Vzz_1e21_V_per_m2": 1.6, "asymmetry": 0.88, "isotope": "39K", "quadrupole_coupling_size_MHz": 2.33, "highest_NQR_line_MHz": 1.31}, "Zn1": {"Vzz_1e21_V_per_m2": -2.11, "asymmetry": 0.62, "Vzz_axis": "towards a neighbouring O", "isotope": "67Zn", "quadrupole_coupling_size_MHz": 6.22, "highest_NQR_line_MHz": 1.75}, "Zn2": {"Vzz_1e21_V_per_m2": 3.23, "asymmetry": 0.82, "Vzz_axis": "at 90° to its shortest bond (to O)", "isotope": "67Zn", "quadrupole_coupling_size_MHz": 9.53, "highest_NQR_line_MHz": 2.6}, "Mo1": {"Vzz_1e21_V_per_m2": 6.55, "asymmetry": 0.76, "isotope": "95Mo", "quadrupole_coupling_size_MHz": 3.48, "highest_NQR_line_MHz": 0.959}, "Mo2": {"Vzz_1e21_V_per_m2": -5.07, "asymmetry": 0.95, "isotope": "95Mo", "quadrupole_coupling_size_MHz": 2.7, "highest_NQR_line_MHz": 0.719}, "Mo3": {"Vzz_1e21_V_per_m2": -3.71, "asymmetry": 0.94, "isotope": "95Mo", "quadrupole_coupling_size_MHz": 1.97, "highest_NQR_line_MHz": 0.527}, "O1": {"Vzz_1e21_V_per_m2": -0.69, "asymmetry": 0.92, "isotope": "17O", "quadrupole_coupling_size_MHz": 0.429, "highest_NQR_line_MHz": 0.115}, "O2": {"Vzz_1e21_V_per_m2": 3.81, "asymmetry": 0.53, "isotope": "17O", "quadrupole_coupling_size_MHz": 2.36, "highest_NQR_line_MHz": 0.674}, "O3": {"Vzz_1e21_V_per_m2": 2.98, "asymmetry": 0.27, "isotope": "17O", "quadrupole_coupling_size_MHz": 1.84, "highest_NQR_line_MHz": 0.546}, "O4": {"Vzz_1e21_V_per_m2": 3.42, "asymmetry": 0.93, "isotope": "17O", "quadrupole_coupling_size_MHz": 2.12, "highest_NQR_line_MHz": 0.566}, "O5": {"Vzz_1e21_V_per_m2": -1.31, "asymmetry": 0.48, "isotope": "17O", "quadrupole_coupling_size_MHz": 0.809, "highest_NQR_line_MHz": 0.233}, "O6": {"Vzz_1e21_V_per_m2": 3.51, "asymmetry": 0.48, "isotope": "17O", "quadrupole_coupling_size_MHz": 2.17, "highest_NQR_line_MHz": 0.625}, "O7": {"Vzz_1e21_V_per_m2": 4.06, "asymmetry": 0.66, "isotope": "17O", "quadrupole_coupling_size_MHz": 2.52, "highest_NQR_line_MHz": 0.705}, "O8": {"Vzz_1e21_V_per_m2": -1.34, "asymmetry": 0.81, "isotope": "17O", "quadrupole_coupling_size_MHz": 0.827, "highest_NQR_line_MHz": 0.225}, "O9": {"Vzz_1e21_V_per_m2": 3.15, "asymmetry": 0.09, "isotope": "17O", "quadrupole_coupling_size_MHz": 1.95, "highest_NQR_line_MHz": 0.584}, "O10": {"Vzz_1e21_V_per_m2": 3.59, "asymmetry": 0.49, "isotope": "17O", "quadrupole_coupling_size_MHz": 2.22, "highest_NQR_line_MHz": 0.639}, "O11": {"Vzz_1e21_V_per_m2": 3.87, "asymmetry": 0.66, "isotope": "17O", "quadrupole_coupling_size_MHz": 2.39, "highest_NQR_line_MHz": 0.67}, "O12": {"Vzz_1e21_V_per_m2": 3.72, "asymmetry": 0.84, "isotope": "17O", "quadrupole_coupling_size_MHz": 2.3, "highest_NQR_line_MHz": 0.625}}}, "ground_state": {"method": "r²SCAN", "program": "dft", "energy_above_hull_meV_per_atom": 0, "magnetic_order": "none"}, "notes_on_the_results": {"notes": ["Where the asymmetry is near 1, Vzz's sign and axis say little."]}, "run_times": {"this_property": ["r²SCAN single point with electric field gradients (76 atoms, 32 k-points): 66 s on 16 vCPUs (AMD EPYC)."]}}